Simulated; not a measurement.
{"formula": "PbLa3I3", "space_group": "I4_132", "property": "surface energy and work function", "of": {"face": "(2 1 1)", "termination": "I (out of PbLa3I3), with half a plane of La4I4 at 1.46 Å, PbLa3I2 (out of PbLa3I3) at 2.80 Å and Pb2La2I2 at 4.09 Å beneath it as cut"}, "method": {"name": "r²SCAN+rVV10 on a slab", "program": "dft", "known_error": "In our r²SCAN tests, work functions were 0.2 eV too low on average and up to 0.7 (37 faces of 16 crystals), and five elements' mean surface energies within 21% of measurement; compounds' are untested."}, "notes": ["The surface stress is rough: in our test on one face of a metal, it went from 0.8 to 1.9 N/m with the mesh and the thickness.", "The cut isn't flat, but goes round some atoms.", "The cut breaks 7.8 La–I (3.33 to 3.35 Å) and 2.0 Pb–La (3.15 Å) bonds per nm², for the two new faces together.", "The slab is bare and stoichiometric. A learned potential (PET-OMat) chose its cut and starting positions, from which r²SCAN+rVV10 relaxed it. A reconstruction may have been missed, and no other thickness was tried.", "The values leave out spin–orbit coupling."], "values": {"surface_energy_J_per_m2": 0.61, "work_function_eV": 2.79, "tensile_surface_stress_averaged_over_directions_N_per_m": 0.1, "outer_atoms_move_out_from_slab_middle_A": {"I": -0.03}}, "structure": {"cell": {"a": 12.936}, "sites": [["Pb", "8a", 0.125, 0.125, 0.125], ["La", "24g", 0.125, 0.1184, 0.3684], ["I", "24h", 0.125, 0.3832, 0.8668]], "relaxed_in": "r²SCAN+rVV10", "starting_structure": "a measured one from the Crystallography Open Database", "slab": {"atoms": 56, "thickness_A": 10.6, "surface_cell": {"a": 11.2, "b": 18.29, "gamma": 90.0}}}, "ground_state": {"method": "r²SCAN+rVV10", "program": "dft", "energy_above_hull_meV_per_atom": 0, "magnetic_order": "none"}, "run_times": {"this_property": ["The learned potential PET-OMat, first guess at the structure, which DFT may not use (28 atoms): 8 s on 4 vCPUs (Intel Xeon).", "The learned potential PET-OMat, screening and relaxations of candidate slabs, 3 runs (at most 112 atoms): from 89 s (1 face) to 3.4 min (8 faces) on 16 vCPUs, summing to 6.7 min.", "r²SCAN+rVV10 relaxation in a fixed cell, 4 runs (56 atoms, cell with vacuum): from 69 s (9 k-points, 5 steps) to 3.5 min (8 k-points, 5 steps) on 16 vCPUs (AMD EPYC), summing to 9.7 min.", "r²SCAN+rVV10 single point, 7 runs: from 79 s (56 atoms, 25 k-points, cell with vacuum) to 4.7 min (56 atoms, 15 k-points, cell with vacuum) on 16 vCPUs, summing to 18 min.", "Together these used 9.1 vCPU-hours.", "These runs were for 4 cuts of its faces together."]}}